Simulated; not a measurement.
{"formula": "Sr2IrIn2", "space_group": "C2/m", "property": "Mössbauer parameters", "of": {"nucleus": "193Ir"}, "method": {"name": "r²SCAN", "program": "dft", "known_error": "These runs use's own PAW data, which differ from the ground state's."}, "notes": ["Spin–orbit coupling is left out, which can move the gradients at and beside Ir and In. In our tests it moved some heavy elements' by next to nothing, and Bi's in Bi₂Se₃ by over half."], "values": {"sites": {"Ir": {"isomer_shift_mm_per_s": 0.6, "quadrupole_splitting_mm_per_s": -1.97, "Vzz_1e21_V_per_m2": -12.8, "asymmetry": 0.0, "Vzz_axis": "towards a neighbouring In"}}}, "structure": {"cell": {"a": 11.988, "b": 4.41, "c": 12.029, "beta": 114.45}, "sites": [["Sr", "4i", 0.006, 0, 0.1621], ["Sr", "4i", 0.1976, 0, 0.6297], ["Ir", "4i", 0.3056, 0, 0.1744], ["In", "4i", 0.3157, 0, 0.9452], ["In", "4i", 0.4826, 0, 0.6169]], "relaxed_in": "r²SCAN", "starting_structure": "a calculated one from the Alexandria database"}, "ground_state": {"method": "r²SCAN", "program": "dft", "energy_above_hull_meV_per_atom": 42, "magnetic_order": "none"}, "notes_on_the_results": {"notes": ["The parameters are for atoms at rest. Velocities are for the γ ray of 73 keV. The splitting has the sign of eQVzz, for the ground level's tabulated quadrupole moment Q of +751 mb (Stone, IAEA, INDC(NDS)-0833, 2021).", "By Löwdin's projections in the DFT code, Ir's d orbitals hold 8.27 electrons, and dxy + dx²−y² − (dxz + dyz)/2 − dz² is +0.11, with z along the axis of Vzz. These counts move charge from anions to cations, so they compare only between sites with like neighbours, and to about 0.03 electron. A positive imbalance makes Vzz more positive, but uneven p orbitals, which aren't counted, often outweigh it.", "The isomer shift is against Ir metal, from the density at the nucleus by a straight line that is fitted to the measured shifts of 7 sites. So few sites make the known error itself unsure, and five of them are complex ions, which we calculated in salts of our own choice."]}, "run_times": {"this_property": ["r²SCAN single point with electric field gradients (10 atoms, 1,600 k-points): 59 s on 16 vCPUs (Intel Xeon).", "r²SCAN single point with electric field gradients on a coarser k-mesh as a check (10 atoms, 675 k-points): 80 s on 4 vCPUs (Intel Xeon).", "r²SCAN single point (10 atoms, 400 k-points): 21 s on 16 vCPUs (AMD EPYC).", "Together these used 27 vCPU-minutes."]}}